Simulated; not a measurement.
{"material": "amorphous SiO₂/largely crystalline HfO₂ with an oxide layer of 75% Mg and 25% Li", "family": "dipole layers between amorphous silica and largely crystalline hafnia", "design": {"dopant": "Mg", "codopant": "Li", "share": 25}, "added_cations_1e14_per_cm2": {"Li": 1.81, "Mg": 5.44}, "method": "Learned potentials made this structure. NEP89 quenched the two films, and PET-MAD relaxed them, and then, with every mass set to 25 u, melted the middle of the stack at 5000 K, held it at 3200 K for 4.5 ps, cooled it to 1400 K in 9 ps and then to 100 K, and relaxed it. r²SCAN at 500 eV (PAW, Γ point, dipole correction) then relaxed it for up to 12 steps, towards 0.12 eV/Å. Atoms tagged 0 stayed where the potentials put them, and those tagged 2 moved as one body. The undoped stacks' and crystalline oxides' values were calculated beforehand in the DFT code, with the same PAW files. A threshold shift is the vacuum step of a blank, which is the same stack with a layer of HfO₂, less this stack's.", "check_against_measurements": "This method missed its check: for six elements, differences between mean shifts were 0.32 V off, where 0.25 was allowed and predicting no change gives 0.44. That supports a large change's direction, and not its size. The other quantities are unchecked. No measured shift was compared for Li.", "limits": "There is no silicon channel, gate metal or fixed charge, and the layer was put at the interface by hand. The potentials have no explicit long-range electrostatics. PET-MAD's energies favour large dipoles more than r²SCAN's do, so it probably exaggerates differences between layers. The slab's free faces can set its gap. The melt's height is fixed by an assumed volume for each oxide, which the added thickness mostly repeats.", "note": "This is one small glass. Its step scatters from glass to glass by 0.6 to 1.2 V, depending on the layer, so only the mean of many is a prediction. A state's shares are as the DFT code divides it among the atoms, and another division would give other shares.", "zero_of_the_shifts": "The blank only adds HfO₂ to HfO₂, which should shift nothing, yet its vacuum step lies 0.26 ± 0.05 V from that of the stack with no layer, for an unknown cause. So the zero of these shifts is unsure by about that much, and those from the blank were mostly more negative than the measured ones.", "threshold_shift_of_all_cells_V": {"mean": -0.521, "standard_error": 0.086, "cells": 126, "mean_from_the_stack_with_no_layer": -0.262}, "r2SCAN": {"vacuum_step_hafnia_less_silica_eV": 0.096, "slab_gap_eV": 3.391, "highest_filled_state_shares": {"O": 0.95, "Si": 0.0, "Hf": 0.05, "Mg": 0.0, "Li": 0.0}, "lowest_empty_state_shares": {"O": 0.57, "Si": 0.41, "Hf": 0.0, "Mg": 0.02, "Li": 0.0}, "threshold_shift_V": -1.326, "largest_force_left_eV_per_angstrom": 0.088, "dopants": {"Li": {"effective_coordination_number": 2.99, "oxygen_bond_angstrom": 1.951, "share_of_its_oxygens_on_Si": 0.5, "share_of_its_oxygens_on_Hf": 0.67}, "Mg": {"effective_coordination_number": 3.81, "oxygen_bond_angstrom": 1.988, "share_of_its_oxygens_on_Si": 0.38, "share_of_its_oxygens_on_Hf": 0.67}}, "Si_O_Si_bridges": 42, "oxygens_on_one_Si": 11, "O_O_bonds": 0}, "structure_from_the_learned_potentials": {"cell_angstrom": [10.5, 10.5, 28.0], "elements": "O Si O O Si Si O O O O O Si O Si O Si O O Si O O O O Si Si O Si O Si O Si O O O Si Si O O Si O O O Si O Si O Si Si Si O O O Si Si O O O Si O O O O O O O Si O O O O O O O O O Hf Hf O O O O O O O O Hf O O O O O O O Hf O O O O O O Hf Hf O O O O Hf O Hf Hf O O O Hf Hf O O O O Hf O O O Hf O Hf O O O Hf Hf Hf O Hf O Hf O Hf Hf Hf Hf O O Hf O Mg O O Li O O Mg Mg Mg O O Mg Li Mg", "tags": "100000110010011000101101101111001010101110010001001100001110001000001010212211122222122112221212211112211111122111121221112122222222221111221111111111111111111", "positions_angstrom": [[8.469, 9.637, 9.727], [5.124, 1.172, 6.288], [5.323, 3.706, 8.626], [8.865, 1.651, 5.991], [7.66, 2.62, 6.51], [10.136, 1.412, 6.961], [5.19, 0.702, 12.719], [1.727, 8.174, 12.468], [8.237, 4.099, 6.258], [4.528, 6.225, 8.632], [2.046, 4.658, 12.28], [8.641, 9.618, 8.118], [7.549, 8.554, 5.266], [1.156, 9.563, 11.978], [3.671, 2.587, 11.68], [0.167, 6.698, 8.652], [8.772, 8.165, 7.416], [3.753, 8.69, 9.093], [2.91, 10.008, 9.494], [9.89, 0.076, 7.84], [1.543, 5.277, 14.92], [3.929, 0.358, 10.393], [0.75, 8.021, 7.856], [2.388, 4.258, 13.959], [8.528, 9.561, 11.367], [2.434, 0.303, 8.152], [6.501, 7.261, 11.344], [5.609, 7.257, 12.663], [2.588, 3.618, 11.104], [3.264, 4.548, 10.009], [5.025, 7.752, 8.677], [9.002, 6.321, 5.448], [5.966, 1.89, 10.397], [10.246, 2.674, 7.99], [6.732, 0.57, 13.4], [6.013, 2.256, 8.823], [7.726, 0.243, 12.151], [3.163, 4.462, 7.229], [0.034, 3.182, 9.481], [1.554, 0.346, 12.923], [6.629, 9.94, 14.559], [3.552, 1.296, 5.908], [1.809, 5.321, 6.927], [1.606, 9.815, 10.41], [9.44, 5.14, 6.476], [1.423, 5.681, 8.48], [2.34, 0.419, 6.542], [1.364, 1.234, 14.286], [8.935, 7.883, 5.808], [7.305, 10.165, 7.394], [10.027, 9.6, 11.909], [10.366, 1.366, 14.869], [4.047, 4.688, 8.621], [1.264, 8.144, 6.307], [5.156, 1.198, 7.926], [0.493, 4.634, 6.206], [6.082, 7.858, 9.887], [4.709, 1.372, 11.321], [9.462, 3.908, 10.289], [9.471, 5.82, 7.954], [0.996, 1.225, 6.136], [10.416, 8.448, 5.403], [1.876, 2.744, 13.94], [2.024, 6.709, 6.06], [6.22, 2.295, 5.798], [6.49, 9.203, 6.345], [7.465, 2.416, 8.114], [5.609, 8.139, 7.201], [10.394, 6.788, 10.224], [2.268, 9.375, 6.02], [1.396, 2.832, 10.234], [5.518, 10.246, 5.611], [4.426, 4.991, 22.684], [6.517, 5.207, 14.648], [6.911, 10.24, 20.916], [8.386, 3.24, 22.303], [4.594, 6.55, 18.41], [3.501, 4.722, 17.978], [0.272, 10.311, 17.081], [1.661, 3.237, 20.917], [4.428, 8.489, 22.68], [6.908, 3.241, 20.92], [9.633, 3.248, 20.716], [4.429, 1.49, 22.681], [9.218, 4.795, 15.669], [5.796, 4.991, 21.21], [4.386, 10.242, 20.723], [0.559, 1.303, 19.098], [8.059, 9.869, 17.339], [1.661, 6.737, 20.919], [1.986, 1.485, 22.731], [9.681, 1.492, 22.669], [8.061, 7.283, 17.596], [0.547, 4.987, 21.202], [3.401, 1.591, 18.506], [7.24, 8.491, 22.732], [1.985, 4.984, 22.732], [6.646, 3.672, 16.797], [8.17, 7.274, 15.084], [5.936, 1.653, 19.056], [1.787, 1.25, 17.476], [0.55, 8.486, 21.2], [4.382, 6.742, 20.725], [5.219, 9.784, 16.75], [5.3, 8.451, 19.092], [2.353, 0.586, 15.428], [6.912, 8.703, 16.328], [7.197, 5.798, 11.356], [10.176, 6.497, 14.9], [0.551, 1.486, 21.199], [7.241, 1.489, 22.73], [2.703, 9.771, 17.892], [0.251, 6.534, 17.021], [9.469, 0.1, 18.54], [7.474, 5.591, 16.452], [1.986, 8.488, 22.731], [7.84, 8.162, 11.781], [6.91, 6.74, 20.921], [1.663, 10.237, 20.914], [5.68, 3.316, 14.967], [5.728, 6.871, 16.773], [9.81, 6.112, 12.95], [9.679, 4.992, 22.676], [7.409, 3.161, 18.622], [9.681, 8.488, 22.671], [8.387, 6.738, 22.304], [4.381, 3.245, 20.726], [9.633, 6.741, 20.715], [7.239, 4.99, 22.734], [3.131, 3.236, 22.31], [8.387, 10.238, 22.301], [5.798, 1.489, 21.209], [9.636, 10.24, 20.715], [3.133, 10.236, 22.307], [0.067, 8.453, 18.926], [4.528, 10.328, 18.544], [4.572, 2.084, 15.868], [1.668, 5.017, 17.397], [3.133, 6.736, 22.31], [5.799, 8.49, 21.209], [1.282, 8.437, 17.206], [5.768, 4.88, 19.11], [0.604, 5.136, 19.077], [9.536, 6.526, 18.674], [3.979, 4.39, 14.167], [4.365, 0.293, 15.306], [0.513, 8.308, 15.321], [8.416, 4.861, 18.333], [10.024, 10.026, 15.361], [2.746, 7.052, 17.613], [1.135, 3.12, 16.902], [9.78, 2.866, 16.092], [4.399, 3.214, 18.759], [9.041, 5.604, 11.102], [8.767, 1.963, 17.859], [6.917, 2.066, 14.008], [0.982, 6.563, 11.92], [4.868, 6.096, 13.906], [7.474, 6.408, 13.421]]}, "structure_after_r2SCAN": {"cell_angstrom": [10.5, 10.5, 28.0], "elements": "O Si O O Si Si O O O O O Si O Si O Si O O Si O O O O Si Si O Si O Si O Si O O O Si Si O O Si O O O Si O Si O Si Si Si O O O Si Si O O O Si O O O O O O O Si O O O O O O O O O Hf Hf O O O O O O O O Hf O O O O O O O Hf O O O O O O Hf Hf O O O O Hf O Hf Hf O O O Hf Hf O O O O Hf O O O Hf O Hf O O O Hf Hf Hf O Hf O Hf O Hf Hf Hf Hf O O Hf O Mg O O Li O O Mg Mg Mg O O Mg Li Mg", "tags": "100000110010011000101101101111001010101110010001001100001110001000001010212211122222122112221212211112211111122111121221112122222222221111221111111111111111111", "positions_angstrom": [[8.48, 9.601, 9.709], [5.124, 1.172, 6.288], [5.323, 3.706, 8.626], [8.865, 1.651, 5.991], [7.66, 2.62, 6.51], [10.136, 1.412, 6.961], [5.197, 0.574, 12.683], [1.792, 8.128, 12.336], [8.237, 4.099, 6.258], [4.528, 6.225, 8.632], [2.011, 4.654, 12.172], [8.641, 9.618, 8.118], [7.549, 8.554, 5.266], [1.115, 9.467, 11.843], [3.707, 2.569, 11.679], [0.167, 6.698, 8.652], [8.772, 8.165, 7.416], [3.753, 8.69, 9.093], [2.863, 9.971, 9.476], [9.89, 0.076, 7.84], [1.379, 5.199, 14.753], [3.816, 0.333, 10.43], [0.75, 8.021, 7.856], [2.242, 4.191, 13.825], [8.5, 9.505, 11.338], [2.434, 0.303, 8.152], [6.441, 7.25, 11.299], [5.505, 7.14, 12.577], [2.59, 3.56, 11.078], [3.244, 4.488, 9.973], [5.025, 7.752, 8.677], [9.002, 6.321, 5.448], [5.936, 1.83, 10.379], [10.246, 2.674, 7.99], [6.804, 0.498, 13.313], [6.013, 2.256, 8.823], [7.751, 0.282, 12.002], [3.163, 4.462, 7.229], [0.029, 3.114, 9.503], [1.486, 0.346, 12.63], [6.948, 9.8, 14.362], [3.552, 1.296, 5.908], [1.809, 5.321, 6.927], [1.497, 9.698, 10.259], [9.44, 5.14, 6.476], [1.423, 5.681, 8.48], [2.34, 0.419, 6.542], [1.149, 1.2, 13.986], [8.935, 7.883, 5.808], [7.305, 10.165, 7.394], [9.988, 9.417, 11.899], [10.124, 1.283, 14.471], [4.047, 4.688, 8.621], [1.264, 8.144, 6.307], [5.156, 1.198, 7.926], [0.493, 4.634, 6.206], [6.089, 7.9, 9.851], [4.689, 1.308, 11.313], [9.454, 3.86, 10.278], [9.471, 5.82, 7.954], [0.996, 1.225, 6.136], [10.416, 8.448, 5.403], [1.677, 2.704, 13.661], [2.024, 6.709, 6.06], [6.22, 2.295, 5.798], [6.49, 9.203, 6.345], [7.465, 2.416, 8.114], [5.609, 8.139, 7.201], [10.366, 6.805, 10.2], [2.268, 9.375, 6.02], [1.404, 2.756, 10.219], [5.518, 10.246, 5.611], [4.263, 4.853, 22.308], [6.346, 4.989, 14.423], [6.747, 10.102, 20.54], [8.222, 3.102, 21.927], [4.402, 6.422, 18.064], [3.343, 4.575, 17.585], [0.065, 10.19, 16.712], [1.497, 3.099, 20.541], [4.265, 8.351, 22.304], [6.744, 3.103, 20.545], [9.47, 3.11, 20.34], [4.265, 1.352, 22.305], [9.015, 4.661, 15.425], [5.632, 4.853, 20.835], [4.222, 10.104, 20.348], [0.375, 1.183, 18.75], [7.741, 9.708, 17.249], [1.497, 6.599, 20.544], [1.823, 1.347, 22.355], [9.517, 1.354, 22.293], [7.869, 7.122, 17.313], [0.384, 4.849, 20.826], [3.233, 1.452, 18.218], [7.077, 8.353, 22.356], [1.822, 4.846, 22.356], [6.436, 3.494, 16.572], [7.982, 7.095, 14.834], [5.79, 1.496, 18.682], [1.616, 1.143, 17.188], [0.387, 8.348, 20.824], [4.219, 6.604, 20.349], [5.015, 9.623, 16.279], [5.145, 8.334, 18.682], [2.088, 0.519, 15.127], [6.748, 8.557, 16.063], [7.147, 5.788, 11.215], [9.94, 6.41, 14.695], [0.387, 1.348, 20.824], [7.078, 1.351, 22.355], [2.567, 9.665, 17.473], [0.091, 6.444, 16.715], [9.303, -0.066, 18.2], [7.254, 5.425, 16.241], [1.823, 8.35, 22.355], [7.735, 8.166, 11.772], [6.746, 6.602, 20.545], [1.5, 10.099, 20.538], [5.508, 3.139, 14.795], [5.521, 6.721, 16.395], [9.749, 5.991, 12.756], [9.516, 4.854, 22.301], [7.305, 2.981, 18.344], [9.517, 8.35, 22.296], [8.223, 6.6, 21.928], [4.217, 3.107, 20.35], [9.47, 6.603, 20.339], [7.075, 4.852, 22.358], [2.968, 3.098, 21.934], [8.224, 10.1, 21.925], [5.634, 1.351, 20.833], [9.473, 10.102, 20.339], [2.97, 10.098, 21.931], [-0.09, 8.34, 18.574], [4.406, 10.217, 18.135], [4.369, 1.884, 15.631], [1.509, 4.889, 17.039], [2.969, 6.598, 21.934], [5.635, 8.352, 20.833], [1.125, 8.338, 16.863], [5.597, 4.787, 18.735], [0.432, 4.986, 18.715], [9.38, 6.38, 18.338], [3.811, 4.289, 14.112], [4.018, 0.168, 14.959], [0.343, 8.203, 14.985], [8.245, 4.714, 18.057], [9.834, 9.916, 14.956], [2.573, 6.923, 17.269], [0.965, 2.986, 16.546], [9.566, 2.725, 15.784], [4.273, 3.075, 18.36], [8.995, 5.585, 10.964], [8.613, 1.815, 17.49], [6.899, 1.995, 13.908], [0.965, 6.515, 11.871], [4.752, 6.026, 13.938], [7.32, 6.121, 13.245]]}, "run_times": ["melt and quench of 2 cells with the learned potential PET-MAD, 64 runs (159 atoms): 2,486 to 4,878 s each on 4 vCPUs (AMD EPYC, Intel Xeon).", "r²SCAN relaxation, 127 runs (159 atoms): 87 to 1,360 s each on 16 vCPUs (AMD EPYC, Intel Xeon).", "HSE06 single point, 4 runs (159 atoms): 569 to 758 s each on 16 vCPUs (Intel Xeon)."]}